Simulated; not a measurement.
{"formula": "Hf3NbZn12", "space_group": "P4/mmm", "property": "orbital make-up of the electronic states", "method": {"name": "r²SCAN, with Löwdin's projections of the states", "program": "our DFT code", "known_error": "In our tests on 61 crystals, our DFT code and VASP agreed within 0.05 eV on a centre and 1 point on a share nine times in ten, but another choice of orbitals often changes a share by 10 to 60% of itself, and typically moves a centre by 0.1 eV, or by 0.3 for an early metal's d and 0.7 for a metal's p."}, "notes": ["Our DFT code projects the states on free atoms' orbitals, made orthogonal by Löwdin's method, and our own script averages over energy, so counts and shares are approximate.", "A shell's centre is the mean energy of the middle 80% of its filled states, over all its element's atoms, and its marks are the means around their 10% and 90% points. Its count includes its share of the bonds, so a formally empty shell has one too.", "In our tests against measurement (in arXiv:1505.05245 and arXiv:2007.11150), r²SCAN put the d states of Zn and Cd 1.6 to 3.2 eV too high.", "Energies are from the Fermi level, and states are counted down to −17 eV. A shell may have gaps between its marks, so its centre is a mean and needn't be a level. Weight in a distant band can pull a mark far out, and the centre too.", "Densities of states are of both spins, and are converged to about 5%, except beside narrow peaks and in dips. Those at the Fermi level are averaged over about 0.1 eV, so beside a steep edge they take in its tail.", "The rest of the states lies in shells that aren't named, such as most elements' outer s, or in no orbital, as between the atoms. Most metals' empty p shells aren't projected on, so their neighbours' counts and shares take in part of that weight.", "These states are calculated without spin–orbit coupling, which would split Hf 5d."], "values": {"filled_shells": {"Hf 5d": {"electrons_per_atom": 4.1, "centre_eV": -1.78, "lower_mark_eV": -6.1, "upper_mark_eV": -0.2}, "Nb 4d": {"electrons_per_atom": 5.3, "centre_eV": -1.59, "lower_mark_eV": -5.5, "upper_mark_eV": -0.3}, "Zn 3d": {"electrons_per_atom": 9.9, "centre_eV": -7.12, "lower_mark_eV": -7.6, "upper_mark_eV": -6.6}}, "states_at_the_fermi_level_per_eV_per_atom": 0.53, "mean_states_per_eV_per_atom_in_ranges_from_the_fermi_level": {"−1.5 to 0 eV": 0.63, "−0.3 to 0 eV": 0.57, "0 to 0.3 eV": 0.42, "0 to 1.5 eV": 0.28}, "shares_at_the_fermi_level_percent": {"Hf 5d": 56, "Nb 4d": 17, "Zn 3d": 2, "the rest": 24}, "states_at_the_fermi_level_per_eV_per_atom_of_its_element": {"Hf 5d": 1.57, "Nb 4d": 1.47, "Zn 3d": 0.017}}, "structure": {"cell": {"a": 3.964, "c": 15.967}, "sites": [["Hf", "1a", 0, 0, 0], ["Hf", "2g", 0, 0, 0.2537], ["Nb", "1b", 0, 0, 0.5], ["Zn", "1c", 0.5, 0.5, 0], ["Zn", "1d", 0.5, 0.5, 0.5], ["Zn", "2h", 0.5, 0.5, 0.2529], ["Zn", "4i", 0, 0.5, 0.1267], ["Zn", "4i", 0, 0.5, 0.38]], "relaxed_in": "r²SCAN", "starting_structure": "a calculated one from the Alexandria database"}, "ground_state": {"method": "r²SCAN", "program": "our DFT code", "energy_above_hull_meV_per_atom": 21, "magnetic_order": "none"}, "notes_on_the_results": {"notes": ["Within 1.5 eV of the Fermi level the density of states, per eV and atom and averaged over about 0.1 eV, is highest (0.78) at −0.70 eV. It stays above half of that from −1.58 to +0.18 eV, which reaches beyond those 1.5 eV. Within 1.5 eV of the Fermi level it is lowest (0.22) at +1.40 eV."]}, "run_times": {"this_property": ["Our DFT code, r²SCAN single point with density of states (16 atoms, 243 k-points, 1,445-point k-mesh for the density of states): 29 s on 16 vCPUs (AMD EPYC)."]}}